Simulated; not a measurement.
{"formula": "KSmGeSe4", "space_group": "P2_1", "property": "large polarons", "method": {"name": "r²SCAN+rVV10, by Fröhlich's model and Feynman's solution of it, from the band masses, the Born charges and the vibrations at Γ, with the response to a field in r²SCAN", "program": "our DFT code", "known_error": "In our tests on six simple semiconductors and halides, the electrons' coupling lay within 20% of the value that follows from measurements in five (listed by Devreese, arXiv:cond-mat/0004497) and was half of it in CuCl (whose measured phonon we took from memory), and holes, edges of d or f bands and compounds of Pb, Bi or Po weren't tested; none of those tests used our PAW files with 4f in the core."}, "notes": ["Spin–orbit coupling is left out. Where an edge is made of the levels of Se, other than s levels, it can change that carrier's mass severalfold, and the other values change with the mass.", "With 4f held in the core, the band edges are those of the other electrons, and the real crystal may have a 4f level between them.", "Masses are in electron masses, at the polar phonons' energy from each band edge, and α is the Fröhlich coupling. The model leaves out short-range forces, which can trap a carrier whatever its α.", "Here k is in the reciprocal vectors of the cell that is given.", "The remaining notes are on the crystal's structure and ground state.", "Sm is calculated as trivalent, with its 4f electrons held in the core, so their moment and levels are left out. Its PAW file is pslibrary's, regenerated with an added f projector that was set by agreement with VASP.", "Sm's empty 4f level may really lie below the conduction band, and narrow the gap.", "The gap in r²SCAN+rVV10 is usually too narrow, unless a real 4f level lies inside it."], "caution": "Some of these results are doubtful; see the notes after them.", "structure": {"cell": {"a": 6.784, "b": 6.999, "c": 8.839, "beta": 107.94}, "sites": [["K", "2a", 0.249, 0, 0.4393], ["Sm", "2a", 0.2693, 0.0051, 0.9466], ["Ge", "2a", 0.2804, 0.472, 0.1801], ["Se", "2a", 0.0696, 0.4095, 0.9189], ["Se", "2a", 0.08, 0.4677, 0.3505], ["Se", "2a", 0.4651, 0.7302, 0.7702], ["Se", "2a", 0.4897, 0.7469, 0.2144]], "relaxed_in": "r²SCAN+rVV10", "starting_structure": "a measured one from the Crystallography Open Database"}, "values": {"electron_frohlich_coupling": null, "electron_polaron_binding_meV": null, "electron_polaron_mass_m_e": null, "hole_frohlich_coupling": 2.18, "hole_polaron_binding_meV": 47, "hole_polaron_mass_m_e": 1.3, "mean_longitudinal_polar_phonon_meV": 21}, "ground_state": {"method": "r²SCAN+rVV10", "program": "our DFT code", "energy_above_hull_meV_per_atom": 0, "magnetic_order_without_4f_moments": "none"}, "notes_on_the_results": {"notes": ["ε∞ is 5.42 and ε₀ is 10.1, and 1/ε∞ − 1/ε₀, as a mean over directions, is 0.0845. The longitudinal polar modes that screen most lie between 13 and 38 meV. One mean stands for them only roughly.", "Electrons, at the zone-boundary point k = (0.5, 0, 0): the conductivity mass is 0.79, and α uses ⟨√m⟩² = 1.1. Summed over the polar modes, α is 2.27, and with a mean phonon of 21 meV the length √(ħ/2mω) is 13.2 Å. The polaron is bound by 48.6 meV, and its mass is 1.4. With the band's anisotropy, the coupling is taken to add to the polaron's mass as α = 2.88 would in a round band. By direction and band, the masses run from about 0.41 to 7.6 or more, so one mass stands for them only roughly. None of these numbers for the electrons counts as a value, since in r²SCAN+rVV10 another valley at a point near k = (0.05, 0, −0.29), or a flat stretch of the band, lies within 0.05 eV of their edge, and the model leaves that out.", "Holes, at Γ: the conductivity mass is 0.57, and α uses ⟨√m⟩² = 0.99. Summed over the polar modes, α is 2.18, and with a mean phonon of 21 meV the length √(ħ/2mω) is 13.5 Å. The polaron is bound by 47.3 meV, and its mass is 1.3. With the band's anisotropy, the coupling is taken to add to the polaron's mass as α = 3.73 would in a round band. By direction and band, the masses run from about 0.20 to 5.0 or more, so one mass stands for them only roughly."]}, "run_times": {"this_property": ["Our DFT code, r²SCAN+rVV10 finite-difference Γ-point phonons with their ground state (14 atoms, 40 k-points): 28 min on 16 vCPUs (Intel Xeon).", "Our DFT code, r²SCAN DFPT permittivity and Born charges with their ground state (14 atoms, 40 k-points, 192-point k-mesh for the field's response in a reduced basis): 11 min on 16 vCPUs (Intel Xeon).", "Our DFT code, r²SCAN+rVV10 single point with band energies, 2 runs (14 atoms, 24 k-points, bands at 105 k-points): 33 to 40 s each on 16 vCPUs (Intel Xeon).", "Our DFT code, r²SCAN+rVV10 single point with band energies, 4 runs (14 atoms, 24 k-points): from 31 s to 45 s (both of those: bands at 10 k-points) on 4 vCPUs (Intel Xeon), summing to 2.6 min.", "Together these used 11 vCPU-hours."]}}